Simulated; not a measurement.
{"formula": "SrRuO3", "space_group": "C2/m", "property": "surface energy and band edges", "of": {"face": "(1 0 0)", "termination": "O, with Sr at 0.39 Å beneath it as cut"}, "method": {"name": "r²SCAN on a slab, with HSE06 for the band edges that are marked so", "program": "dft", "known_error": "In our tests on ten faces, ionisation energies were on average 0.4 eV off in HSE06 and 0.8 in r²SCAN, and up to 1.1 and 1.7 too low (MgO), and seven faces' affinities 0.3 and 0.4 eV off on average, and up to 0.9 and 1.2; the surface energy is untested."}, "notes": ["The cut breaks 18.8 Sr–O (2.56 Å) bonds per nm², for the two new faces together.", "The slab is bare and stoichiometric. A learned potential (PET-OMat) chose its cut and starting positions, from which r²SCAN relaxed it, with its middle held. A reconstruction may have been missed."], "caution": "The crystal's structure or ground state is in some doubt; see the notes after the results.", "values": {"surface_energy_J_per_m2": 0.82, "ionisation_energy_eV": 4.02, "electron_affinity_eV": 3.22, "ionisation_energy_hse06_eV": 4.98, "electron_affinity_hse06_eV": 3.19, "gap_at_face_eV": 0.81, "tensile_surface_stress_averaged_over_directions_N_per_m": -0.1, "outer_atoms_move_out_from_slab_middle_A": {"O": -0.08}}, "structure": {"cell": {"a": 12.265, "b": 3.174, "c": 6.7, "beta": 100.74}, "sites": [["Sr", "4i", 0.0993, 0, 0.3726], ["Ru", "4i", 0.2993, 0, 0.143], ["O", "4i", 0.1404, 0, 0.0014], ["O", "4i", 0.2496, 0, 0.6985], ["O", "4i", 0.433, 0, 0.334]], "relaxed_in": "r²SCAN", "starting_structure": "a calculated one from the Alexandria database", "slab": {"atoms": 40, "thickness_A": 24.1, "surface_cell": {"a": 3.17, "b": 6.7, "gamma": 90.0}}}, "ground_state": {"method": "r²SCAN", "program": "dft", "energy_above_hull_meV_per_atom": 131, "magnetic_order": "none"}, "notes_on_the_results": {"notes": ["The band edges in HSE06 rest on its gap for the crystal, of 1.79 eV. In our tests on eight semiconductors of Ru or Ir, HSE06's gaps were 0.3 eV wider than measured on average, and r²SCAN's were the nearer in six.", "The remaining notes are on the crystal's structure and ground state.", "The crystal lies 131 meV per atom above another structure of this formula, one from the Materials Project in space group Pnma.", "At its size, the gap in r²SCAN is typically 20 to 40% too narrow, by our tests, and can be under half the real one."]}, "run_times": {"this_property": ["The learned potential PET-OMat, first guess at the structure, which DFT may not use (10 atoms): 8 s on 4 vCPUs (AMD EPYC).", "The learned potential PET-OMat, screening and relaxations of candidate slabs, 3 runs (at most 128 atoms): from 47 s (1 face) to 7.2 min (14 faces) on 16 vCPUs (AMD EPYC), summing to 8.9 min.", "r²SCAN relaxation in a fixed cell, 7 runs (cell with vacuum): from 14 s (20 atoms, 28 k-points, 5 steps) to 2.0 min (80 atoms, 25 k-points, 5 steps) on 16 vCPUs (Intel Xeon), summing to 5.1 min.", "r²SCAN single point, 7 runs: from 17 s (30 atoms, 45 k-points, cell with vacuum) to 3.2 min (80 atoms, 49 k-points, cell with vacuum) on 16 vCPUs (Intel Xeon), summing to 7.9 min.", "r²SCAN single point, 5 runs: from 24 s (20 atoms, 18 k-points, cell with vacuum) to 59 s (20 atoms, 45 k-points, cell with vacuum) on 4 vCPUs (Intel Xeon), summing to 3.2 min.", "r²SCAN single point with band energies, 2 runs (45 k-points, cell with vacuum): 29 s (30 atoms, bands at 31 k-points) and 41 s (40 atoms, bands at 28 k-points) on 16 vCPUs (Intel Xeon).", "r²SCAN single point with band energies, 2 runs (10 atoms, bands at 1 k-point): 11 s (162 k-points) and 16 s (144 k-points) on 4 vCPUs (Intel Xeon).", "HSE06 single point with band energies (10 atoms, 144 k-points, bands at 2 k-points): 25 s on 16 vCPUs (Intel Xeon).", "HSE06 single point, 3 runs (cell with vacuum): from 46 s (20 atoms, 18 k-points) to 2.1 min (50 atoms, 9 k-points) on 16 vCPUs (Intel Xeon), summing to 4.4 min.", "Together these used 7.7 vCPU-hours.", "These runs were for 3 cuts of its faces together."]}}